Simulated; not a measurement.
{"material": "amorphous As₂₀Se₆₀Te₂₀", "nominal_atomic_percent": {"As": 20.0, "Se": 60.0, "Te": 20.0}, "how_its_cells_were_made": "A learned potential (a NEP) cooled 6 melts of about 100 atoms (starting temperature 1200 K) at 0.7 K/ps, under 0.3 GPa, and another, PET-MAD, annealed them. VASP, in r²SCAN+rVV10 without spin, then relaxed each glass's atoms and volume at 0 K. The melts were cooled under a load, which was chosen to bring six trial glasses near their measured densities. So fast a quench leaves more disorder than a real glass has, and the composition may really crystallise or unmix.", "cell": "Number 3 of 6. One cell's values scatter about the glass's.", "atoms_in_the_cell": {"As": 20, "Se": 60, "Te": 20}, "structure": {"method": "A learned potential's quench, last relaxed in r²SCAN+rVV10 by our DFT code.", "cubic_cell_side_angstrom": 14.599, "positions_angstrom": {"As": [[13.72, 14.06, 1.97], [11.02, 3.29, 4.94], [5.43, 9.1, 4.21], [6.02, 3.76, 13.8], [13.27, 3.94, 12.48], [13.04, 10.54, 9.76], [4.07, 13.26, 4.85], [8.02, 14.15, 9.72], [0.9, 6.62, 3.84], [3.01, 1.93, 4.68], [3.27, 9.04, 11.78], [14.1, 2.04, 8.04], [2.12, 0.83, 0.93], [12.25, 10.05, 0.6], [6.9, 14.19, 4.55], [13.0, 0.32, 11.2], [10.05, 0.07, 6.33], [13.65, 7.08, 10.86], [14.55, 3.04, 4.65], [7.54, 8.77, 1.45]], "Se": [[1.32, 0.76, 9.04], [5.55, 8.27, 6.5], [0.13, 14.58, 14.41], [2.58, 8.0, 4.73], [8.96, 0.86, 4.32], [4.9, 1.86, 9.94], [12.32, 0.64, 8.91], [6.57, 7.25, 3.05], [8.11, 0.73, 7.61], [2.39, 11.86, 7.99], [11.81, 2.04, 12.41], [2.37, 7.02, 12.8], [13.55, 9.93, 7.48], [4.2, 7.8, 9.93], [1.31, 6.63, 1.43], [9.73, 12.3, 6.19], [11.03, 11.92, 9.62], [13.0, 10.6, 12.96], [12.02, 2.51, 2.7], [12.27, 5.09, 10.61], [1.25, 9.96, 10.82], [3.44, 9.84, 1.76], [10.39, 8.76, 13.97], [9.58, 4.86, 3.85], [10.47, 11.87, 0.69], [12.98, 4.58, 5.7], [1.91, 3.59, 6.06], [0.57, 1.45, 11.14], [13.9, 11.73, 2.21], [7.45, 3.83, 1.11], [13.9, 1.03, 5.85], [9.24, 10.57, 8.79], [3.52, 1.35, 13.62], [2.45, 3.94, 13.64], [6.99, 1.44, 10.9], [4.98, 10.57, 0.13], [9.42, 7.33, 0.97], [7.88, 12.92, 12.95], [6.21, 12.95, 8.7], [6.1, 8.58, 14.1], [4.71, 13.76, 13.46], [7.23, 10.65, 4.85], [3.99, 11.36, 6.35], [4.19, 4.78, 0.36], [11.84, 8.47, 10.08], [11.98, 5.12, 14.19], [7.26, 12.26, 3.09], [3.47, 0.36, 6.45], [5.21, 2.84, 7.83], [5.18, 2.94, 4.32], [2.05, 12.97, 3.56], [5.86, 5.1, 8.21], [6.69, 5.87, 12.75], [8.94, 5.57, 12.01], [8.7, 7.72, 6.45], [1.57, 4.78, 9.56], [9.62, 4.02, 7.41], [5.74, 1.08, 2.96], [14.08, 8.49, 4.25], [3.12, 13.27, 1.43]], "Te": [[3.58, 5.54, 11.09], [8.11, 9.25, 10.64], [0.61, 6.93, 8.68], [8.73, 6.67, 9.73], [7.65, 14.36, 0.46], [3.37, 13.1, 11.39], [0.14, 12.09, 6.84], [7.94, 5.08, 6.01], [4.0, 6.22, 6.32], [0.9, 11.81, 12.61], [11.8, 7.32, 4.01], [1.29, 9.03, 0.59], [5.35, 11.3, 10.45], [10.49, 9.77, 3.32], [11.15, 14.31, 1.36], [13.36, 4.39, 1.58], [9.05, 2.16, 0.09], [10.4, 12.12, 12.65], [11.13, 7.41, 6.79], [11.76, 11.86, 4.47]]}}, "density": {"method": "The volume that VASP's r²SCAN+rVV10 gave after the learned potential's quench.", "known_error": "It was about 4% under the measured density in 32 chalcogenide glasses and films.", "g_per_cm3": 4.69}, "thermal_conductivity": {"method": "Calculated by the harmonic theory of Allen and Feldman, in r²SCAN+rVV10 without spin, by our plane-wave PAW DFT code. That relaxed the cell's atoms again at its volume, to 0.003 eV/Å, and found its force constants by perturbation theory, at 300 eV and Γ. They were interpolated to 4×4×4 wavevectors, with the long-ranged forces of the Born charges. A mode's diffusivity sums its couplings to the others by the heat flux, and we gave that sum's delta function a Gaussian's standard deviation of 0.33 meV, which is four spacings of the lower half of the modes. The modes have Bose–Einstein statistics, and the structure is frozen at every temperature. Anharmonicity, the long free paths of sound waves, any electrons' heat and a film's interfaces are left out.", "known_error": "It usually reads low, and it failed its check on changes. For about 35 chalcogenide glasses and films at room temperature, it gave a median of about 0.75 of the measured value, and 0.6 to 1.15 for eight in ten. Most bulk selenides read about 0.7, as did Ge₂Sb₂Te₅, the best-measured film, while one laboratory's films and two Te-rich glasses mostly read high. It followed the changes among bulk Ge–Ga–Se glasses, but among like tellurides it did worse than assuming none. Other temperatures are unchecked, and many such glasses soften or crystallise below 600 K.", "at_300_k_w_per_m_k": 0.146, "along_x_y_and_z_at_300_k_w_per_m_k": [0.174, 0.131, 0.131], "by_temperature_w_per_m_k": {"100 K": 0.134, "150 K": 0.141, "200 K": 0.144, "250 K": 0.145, "300 K": 0.146, "400 K": 0.146, "500 K": 0.147, "600 K": 0.147}}, "dielectric_response": {"method": "Perturbation theory in r²SCAN+rVV10 by our DFT code, on one shifted k-point, with the ions' part from the harmonic modes at Γ. One soft mode can dominate that part in a cell.", "known_error": "These weren't checked against measurements, and defect levels in a quenched cell's gap can inflate them. In 99 chalcogenide cells the electronic constant was a median 6% above that of a method in VASP, and the static one 9%. In this cell, the program warned that the k-points may be too few for this response.", "electronic_dielectric_constant": 10.5, "static_dielectric_constant": 23.8, "mean_born_charges_e": {"As": 1.78, "Se": -0.9, "Te": 0.92}}, "run_times": ["r²SCAN+rVV10 relaxation, perturbation theory with a field and Allen–Feldman sums in our DFT code (100 atoms): 1,468 s on 16 vCPUs (AMD EPYC)."]}